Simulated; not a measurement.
{"formula": "ZrTiN", "space_group": "C2/m", "property": "band gap", "method": {"name": "HSE06, without phonons or spin–orbit coupling", "program": "dft", "known_error": "In our tests HSE06 left no gap in two magnets that are measured to have one of about 1 eV or more."}, "notes": ["The calculation keeps the crystal's symmetry, so it could miss a gap that needs orbitals or charges to order, or atoms to pair."], "caution": "The crystal's structure or ground state is in some doubt; see the notes after the results.", "structure": {"cell": {"a": 11.296, "b": 3.152, "c": 5.405, "beta": 116.18}, "sites": [["Zr", "4i", 0.1202, 0, 0.303], ["Ti", "4i", 0.3601, 0, 0.1863], ["N", "4i", 0.2486, 0, 0.762]], "relaxed_in": "r²SCAN", "starting_structure": "a calculated one from the Alexandria database"}, "values": {"band_gap_eV": 0.0}, "ground_state": {"method": "r²SCAN", "program": "dft", "energy_above_hull_meV_per_atom": 61, "band_gap_eV": 0.0, "magnetic_order": "ferromagnetic", "kind_of_order_is_decided_in_this_method": false}, "notes_on_the_results": {"notes": ["Neither spin has a gap at the Fermi level in HSE06.", "The remaining notes are on the crystal's structure and ground state.", "The magnetic order is undecided, since the lowest states are too close to rank with confidence. DFT often gives a metal weak moments that the real one lacks, so this one's may not be real."]}, "run_times": {"this_property": ["HSE06 single point with band energies, 2 runs (6 atoms, 225 k-points, bands at 11 k-points, spin-polarised): 42 to 50 s each on 16 vCPUs (AMD EPYC).", "PBEsol+U single point, 2 runs (6 atoms, 36 k-points, spin-polarised): 5 to 6 s each on 4 vCPUs (AMD EPYC).", "PBEsol+U search for the lowest filling of the orbitals (6 atoms, 36 k-points, spin-polarised, light settings): 33 s on 4 vCPUs (AMD EPYC).", "Together these used 27 vCPU-minutes."]}}